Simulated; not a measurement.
{"formula": "Li2CeAs2", "space_group": "P-3m1", "property": "orbital make-up of the electronic states", "method": {"name": "r²SCAN, with Löwdin's projections of the states", "program": "our DFT code", "known_error": "In our tests on 61 crystals, our DFT code and VASP agreed within 0.05 eV on a centre and 1 point on a share nine times in ten, but another choice of orbitals often changes a share by 10 to 60% of itself, and typically moves a centre by 0.1 eV, or by 0.3 for an early metal's d and 0.7 for a metal's p."}, "notes": ["Our DFT code projects the states on free atoms' orbitals, made orthogonal by Löwdin's method, and our own script averages over energy, so counts and shares are approximate.", "A shell's centre is the mean energy of the middle 80% of its filled states, over all its element's atoms, and its marks are the means around their 10% and 90% points. Its count includes its share of the bonds, so a formally empty shell has one too.", "Energies are from the valence-band top, and states are counted down to −12 eV, or −17 for Ce 5d, As 4s and As 4p. A shell may have gaps between its marks, so its centre is a mean and needn't be a level. Weight in a distant band can pull a mark far out, and the centre too.", "The shares of the highest filled and the lowest empty state are means over any states that are degenerate with them. Those within 0.3 eV can differ, since a flatter band nearby can outweigh that state.", "The rest of the states lies in shells that aren't named, such as most elements' outer s, or in no orbital, as between the atoms. Most metals' empty p shells aren't projected on, so their neighbours' counts and shares take in part of that weight.", "The d shell of Ce is wide enough to take in part of the neighbours' states, so its weight in the filled states can be too high.", "These states are calculated without spin–orbit coupling, which would split Ce 4f.", "The remaining notes are on the crystal's structure and ground state.", "r²SCAN leaves the 4f electron of trivalent Ce at the Fermi level, which can make an insulator a metal. A partly filled 4f shell has several states in r²SCAN, and a calculation can end in one that is up to 0.1 eV per atom above the lowest."], "caution": "The crystal's structure or ground state is in some doubt; see the notes after the results.", "values": {"filled_shells": {"Ce 5d": {"electrons_per_atom": 2.3, "centre_eV": null, "lower_mark_eV": null, "upper_mark_eV": -0.7}, "Ce 4f": {"electrons_per_atom": 1.0, "centre_eV": -0.45, "lower_mark_eV": -1.3, "upper_mark_eV": -0.1}, "As 4s": {"electrons_per_atom": 1.6, "centre_eV": -9.32, "lower_mark_eV": -9.7, "upper_mark_eV": -8.8}, "As 4p": {"electrons_per_atom": 4.0, "centre_eV": -1.24, "lower_mark_eV": -2.4, "upper_mark_eV": -0.3}}, "shares_within_0.3_eV_of_the_valence_band_top_percent": {"As 4p": 60, "Ce 4f": 33, "Ce 5d": 4, "the rest": 3}, "shares_within_0.3_eV_of_the_conduction_band_bottom_percent": {"Ce 4f": 98, "Ce 5d": 1, "As 4p": 1, "the rest": 1}, "shares_of_the_highest_filled_state_percent": {"Ce 4f": 53, "As 4p": 46, "the rest": 1}, "shares_of_the_lowest_empty_state_percent": {"Ce 4f": 99, "the rest": 1}}, "structure": {"cell": {"a": 4.263, "c": 6.844}, "sites": [["Li", "2d", "1/3", "2/3", 0.3775], ["Ce", "1a", 0, 0, 0], ["As", "2d", "1/3", "2/3", 0.768]], "relaxed_in": "r²SCAN", "starting_structure": "a calculated one from the Materials Project"}, "ground_state": {"method": "r²SCAN", "program": "our DFT code", "energy_above_hull_meV_per_atom": 12, "magnetic_order": "none"}, "notes_on_the_results": {"notes": ["Part of Ce 5d lies far down, among the s bands, which pull its lower mark down to −8.5 eV, and can pull its centre too, which comes out at −2.18 eV, so neither is given as a value.", "The remaining notes are on the crystal's structure and ground state.", "At its size, the gap in r²SCAN is typically 20 to 40% too narrow, by our tests, and can be under half the real one.", "Its Ce comes out tetravalent, with no moment, which is doubtful in a compound without N, O, F or Cl: in our tests Ce was trivalent in all 30 such compounds that had a gap and a measured structure, though most of their formulas ask for that. So the real crystal, if it exists, may have moments on Ce, and then a narrower gap or none, whatever the method's usual error."]}, "run_times": {"this_property": ["Our DFT code, r²SCAN single point with density of states (5 atoms, 320 k-points, 1,800-point k-mesh for the density of states): 24 s on 4 vCPUs (Intel Xeon)."]}}